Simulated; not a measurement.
{"material": "amorphous SiO₂/largely crystalline HfO₂ with an oxide layer of 75% Ho and 25% Ge", "family": "dipole layers between amorphous silica and largely crystalline hafnia", "design": {"dopant": "Ho", "codopant": "Ge", "share": 25}, "added_cations_1e14_per_cm2": {"Ge": 1.81, "Ho": 5.44}, "method": "Learned potentials made this structure. NEP89 quenched the two films, and PET-MAD relaxed them, and then, with every mass set to 25 u, melted the middle of the stack at 5000 K, held it at 3200 K for 4.5 ps, cooled it to 1400 K in 9 ps and then to 100 K, and relaxed it. r²SCAN in our DFT code at 500 eV (PAW, Γ point, dipole correction) then relaxed it for up to 12 steps, towards 0.12 eV/Å. Atoms tagged 0 stayed where the potentials put them, and those tagged 2 moved as one body. The undoped stacks' and crystalline oxides' values were calculated beforehand in our DFT code, with the same PAW files. A threshold shift is the vacuum step of a blank, which is the same stack with a layer of HfO₂, less this stack's. The learned potential is poor for open 4f shells, so it melted Y in place of Ho, and only the DFT relaxation tells the two apart. There Ho is trivalent, with its 4f electrons held in the core, so their levels are left out of the gap.", "check_against_measurements": "This method missed its check: for six elements, differences between mean shifts were 0.32 V off, where 0.25 was allowed and predicting no change gives 0.44. That supports a large change's direction, and not its size. The other quantities are unchecked. No measured shift was compared for Ge. No measured shift was compared for Ho.", "limits": "There is no silicon channel, gate metal or fixed charge, and the layer was put at the interface by hand. The potentials have no explicit long-range electrostatics. PET-MAD's energies favour large dipoles more than r²SCAN's do, so it probably exaggerates differences between layers. The slab's free faces can set its gap. The melt's height is fixed by an assumed volume for each oxide, which the added thickness mostly repeats.", "note": "This is one small glass. Its step scatters from glass to glass by 0.6 to 1.2 V, depending on the layer, so only the mean of many is a prediction. A state's shares are as our DFT code divides it among the atoms, and another division would give other shares.", "caution": "Some of these results are doubtful; see the notes after them.", "zero_of_the_shifts": "The blank only adds HfO₂ to HfO₂, which should shift nothing, yet its vacuum step lies 0.26 ± 0.05 V from that of the stack with no layer, for an unknown cause. So the zero of these shifts is unsure by about that much, and those from the blank were mostly more negative than the measured ones.", "threshold_shift_of_all_cells_V": {"mean": -0.332, "standard_error": 0.077, "cells": 127, "mean_from_the_stack_with_no_layer": -0.067}, "r2SCAN": {"vacuum_step_hafnia_less_silica_eV": -0.58, "slab_gap_eV": 4.102, "highest_filled_state_shares": {"Si": 0.0, "O": 0.95, "Hf": 0.04, "Ho": 0.0, "Ge": 0.0}, "lowest_empty_state_shares": {"Si": 0.09, "O": 0.62, "Hf": 0.01, "Ho": 0.08, "Ge": 0.2}, "threshold_shift_V": -1.441, "largest_force_left_eV_per_angstrom": 0.098, "dopants": {"Ge": {"effective_coordination_number": 3.87, "oxygen_bond_angstrom": 1.739, "share_of_its_oxygens_on_Si": 0.5, "share_of_its_oxygens_on_Hf": 0.38}, "Ho": {"effective_coordination_number": 4.32, "oxygen_bond_angstrom": 2.194, "share_of_its_oxygens_on_Si": 0.5, "share_of_its_oxygens_on_Hf": 0.45}}, "Si_O_Si_bridges": 41, "oxygens_on_one_Si": 14, "O_O_bonds": 0}, "structure_from_the_learned_potentials": {"cell_angstrom": [10.5, 10.5, 29.0], "elements": "Si O O Si O O Si O O O O O O O O O O O Si Si O Si O O O O Si Si O O Si O O Si Si O Si O Si Si O O O O Si Si O O O O O O O Si Si O O O Si Si Si O O Si O O O Si O O O Si O Hf Hf O Hf O O O Hf O O Hf O O O O O O Hf Hf Hf O O O O Hf O Hf Hf O O Hf Hf O O Hf O Hf Hf O Hf O Hf O Hf O O O O O Hf O O Hf O O O Hf O O O O O O O O O O O Hf O Hf O Ho Ho O O O O O O Ho Ho Ho Ge Ho Ge O O O O O O", "tags": "110110010111001001101111011001000100010100000111100100100011011010001010111222122112212221121211222211121221122221121111221122121121211221221112111111111111111111111", "positions_angstrom": [[2.635, 9.426, 11.062], [3.44, 6.671, 9.75], [6.627, 9.704, 5.375], [9.78, 4.475, 17.012], [9.835, 6.058, 11.661], [6.718, 4.893, 7.569], [4.509, 2.993, 8.282], [5.871, 2.971, 9.181], [7.6, 8.615, 7.667], [9.341, 3.078, 17.722], [7.36, 6.402, 11.831], [6.806, 8.747, 10.486], [5.556, 5.339, 5.232], [1.045, 4.351, 5.892], [3.793, 9.79, 9.892], [8.348, 3.036, 8.232], [1.243, 9.675, 5.506], [7.823, 4.641, 10.073], [2.458, 3.464, 11.932], [0.204, 8.68, 6.282], [2.636, 0.001, 12.26], [10.04, 2.694, 12.322], [6.424, 6.261, 15.43], [2.603, 5.106, 11.75], [4.457, 6.346, 7.351], [8.952, 3.475, 13.148], [3.329, 6.511, 11.358], [7.862, 9.688, 6.452], [9.864, 2.401, 6.195], [2.102, 2.714, 10.508], [4.021, 10.445, 8.392], [7.293, 3.114, 5.784], [2.915, 6.08, 5.258], [0.755, 2.387, 9.663], [3.371, 5.82, 8.414], [4.822, 3.277, 6.702], [7.117, 3.914, 8.812], [9.877, 1.086, 12.768], [1.555, 5.878, 6.148], [8.469, 5.96, 10.765], [3.652, 4.265, 8.831], [3.831, 10.454, 5.271], [1.917, 5.953, 7.729], [3.85, 1.557, 8.481], [6.113, 4.17, 6.23], [8.05, 6.282, 15.447], [8.567, 7.022, 9.516], [1.101, 3.028, 12.832], [1.696, 9.764, 15.419], [1.891, 1.73, 6.124], [5.171, 9.845, 7.41], [10.046, 2.809, 10.684], [8.015, 0.734, 6.94], [0.844, 2.901, 6.629], [9.902, 7.019, 13.056], [9.223, 9.119, 5.774], [2.683, 10.059, 7.556], [0.941, 3.118, 8.242], [0.156, 9.799, 9.253], [7.953, 8.486, 9.277], [2.395, 0.167, 6.069], [3.705, 2.811, 12.654], [8.939, 0.831, 16.106], [8.362, 2.306, 6.761], [1.179, 9.262, 10.349], [4.749, 7.971, 5.352], [0.517, 7.113, 5.891], [4.431, 6.442, 5.737], [9.066, 9.634, 9.745], [0.293, 8.938, 7.889], [8.472, 4.791, 16.06], [5.069, 9.499, 5.811], [6.334, 8.734, 13.214], [5.406, 2.215, 19.137], [9.408, 0.539, 17.945], [3.688, 9.147, 21.949], [4.806, 7.399, 22.238], [6.171, 0.396, 23.71], [2.451, 0.34, 20.122], [3.687, 5.652, 21.949], [4.803, 0.398, 22.235], [8.48, 7.453, 16.478], [0.608, 4.177, 16.182], [7.469, 9.141, 23.338], [3.688, 2.15, 21.947], [10.319, 7.409, 20.025], [8.939, 5.645, 21.95], [6.215, 2.142, 21.752], [8.613, 0.392, 23.76], [10.492, 9.184, 18.021], [9.042, 7.745, 18.411], [2.221, 9.146, 23.342], [1.158, 5.796, 19.417], [3.364, 3.9, 23.762], [1.949, 3.888, 18.921], [2.688, 9.209, 18.025], [8.613, 3.89, 23.759], [4.803, 3.9, 22.235], [8.618, 7.394, 23.766], [7.466, 2.141, 23.336], [2.962, 0.243, 16.711], [7.827, 1.633, 19.185], [8.029, 9.569, 18.567], [2.218, 2.148, 23.337], [3.757, 7.429, 18.2], [0.922, 3.898, 23.711], [8.94, 9.141, 21.949], [1.363, 9.224, 19.653], [7.68, 4.506, 19.597], [10.057, 7.393, 22.241], [10.053, 3.893, 22.236], [0.969, 9.137, 21.758], [7.468, 5.642, 23.338], [10.363, 0.512, 20.009], [6.293, 9.097, 19.545], [3.37, 7.4, 23.768], [1.432, 1.926, 19.707], [7.449, 7.247, 19.498], [5.421, 8.721, 17.793], [4.946, 3.9, 20.115], [6.217, 9.14, 21.754], [6.176, 7.394, 23.712], [2.256, 3.273, 16.9], [2.38, 7.382, 19.86], [6.172, 3.896, 23.71], [2.218, 5.648, 23.341], [2.51, 1.828, 15.414], [0.965, 2.142, 21.754], [6.125, 3.232, 17.626], [5.506, 4.559, 16.302], [6.216, 5.643, 21.753], [8.723, 6.434, 14.037], [0.966, 5.642, 21.756], [10.19, 3.603, 20.138], [1.036, 1.39, 17.759], [3.364, 0.399, 23.76], [8.938, 2.141, 21.946], [3.61, 4.359, 16.058], [0.927, 7.393, 23.717], [0.922, 0.398, 23.711], [5.322, 0.329, 19.961], [6.122, 5.648, 19.675], [4.978, 7.452, 20.072], [10.054, 0.392, 22.236], [3.77, 7.596, 16.024], [1.354, 0.688, 13.812], [8.068, 2.358, 14.764], [9.482, 8.553, 12.718], [0.44, 0.876, 9.159], [1.996, 6.392, 17.647], [9.959, 5.708, 18.08], [3.678, 1.885, 18.01], [6.93, 0.989, 13.501], [8.129, 10.092, 12.312], [1.635, 7.589, 15.726], [4.883, 1.662, 14.01], [8.659, 3.145, 19.382], [5.6, 8.518, 15.574], [6.185, 7.63, 11.894], [0.762, 6.936, 13.906], [2.755, 7.961, 11.789], [4.823, 6.552, 11.981], [5.096, 5.843, 17.96], [6.054, 3.21, 14.913], [4.593, 0.01, 15.578]]}, "structure_after_r2SCAN": {"cell_angstrom": [10.5, 10.5, 29.0], "elements": "Si O O Si O O Si O O O O O O O O O O O Si Si O Si O O O O Si Si O O Si O O Si Si O Si O Si Si O O O O Si Si O O O O O O O Si Si O O O Si Si Si O O Si O O O Si O O O Si O Hf Hf O Hf O O O Hf O O Hf O O O O O O Hf Hf Hf O O O O Hf O Hf Hf O O Hf Hf O O Hf O Hf Hf O Hf O Hf O Hf O O O O O Hf O O Hf O O O Hf O O O O O O O O O O O Hf O Hf O Ho Ho O O O O O O Ho Ho Ho Ge Ho Ge O O O O O O", "tags": "110110010111001001101111011001000100010100000111100100100011011010001010111222122112212221121211222211121221122221121111221122121121211221221112111111111111111111111", "positions_angstrom": [[2.76, 9.402, 11.055], [3.37, 6.722, 9.709], [6.627, 9.704, 5.375], [9.787, 4.289, 16.453], [10.002, 5.994, 11.425], [6.718, 4.893, 7.569], [4.509, 2.993, 8.282], [5.874, 2.964, 9.171], [7.6, 8.615, 7.667], [9.384, 2.871, 17.141], [7.571, 6.445, 11.807], [6.836, 8.644, 10.368], [5.556, 5.339, 5.232], [1.045, 4.351, 5.892], [3.881, 9.785, 9.875], [8.348, 3.036, 8.232], [1.243, 9.675, 5.506], [7.797, 4.622, 10.08], [2.48, 3.454, 11.853], [0.204, 8.68, 6.282], [2.761, 0.026, 12.206], [10.054, 2.661, 12.198], [6.435, 6.004, 14.682], [2.61, 5.103, 11.674], [4.457, 6.346, 7.351], [8.948, 3.4, 13.029], [3.396, 6.473, 11.308], [7.862, 9.688, 6.452], [9.864, 2.401, 6.195], [2.131, 2.677, 10.442], [4.021, 10.445, 8.392], [7.293, 3.114, 5.784], [2.915, 6.08, 5.258], [0.774, 2.366, 9.637], [3.371, 5.82, 8.414], [4.822, 3.277, 6.702], [7.117, 3.914, 8.812], [9.89, 1.028, 12.496], [1.555, 5.878, 6.148], [8.568, 5.917, 10.669], [3.652, 4.265, 8.831], [3.831, 10.454, 5.271], [1.917, 5.953, 7.729], [3.85, 1.557, 8.481], [6.113, 4.17, 6.23], [8.025, 6.091, 14.982], [8.618, 6.938, 9.383], [1.113, 2.983, 12.724], [1.795, 9.641, 15.069], [1.891, 1.73, 6.124], [5.171, 9.845, 7.41], [10.056, 2.874, 10.579], [8.015, 0.734, 6.94], [0.844, 2.901, 6.629], [10.141, 6.962, 12.805], [9.223, 9.119, 5.774], [2.683, 10.059, 7.556], [0.941, 3.118, 8.242], [0.229, 9.748, 9.284], [8.011, 8.411, 9.225], [2.395, 0.167, 6.069], [3.783, 2.84, 12.464], [9.071, 0.577, 15.558], [8.362, 2.306, 6.761], [1.298, 9.187, 10.339], [4.749, 7.971, 5.352], [0.517, 7.113, 5.891], [4.431, 6.442, 5.737], [9.132, 9.538, 9.758], [0.293, 8.938, 7.889], [8.382, 4.61, 15.645], [5.069, 9.499, 5.811], [6.378, 8.653, 13.02], [5.534, 2.04, 18.625], [9.515, 0.297, 17.415], [3.747, 8.931, 21.385], [4.864, 7.183, 21.674], [6.229, 0.18, 23.146], [2.54, 0.053, 19.553], [3.745, 5.436, 21.386], [4.862, 0.182, 21.671], [8.139, 7.297, 16.062], [0.616, 3.978, 15.63], [7.528, 8.925, 22.775], [3.747, 1.934, 21.384], [10.371, 7.209, 19.47], [8.997, 5.429, 21.386], [6.273, 1.926, 21.188], [8.672, 0.176, 23.196], [10.55, 8.918, 17.426], [9.064, 7.537, 17.874], [2.279, 8.93, 22.778], [1.196, 5.577, 18.889], [3.423, 3.684, 23.198], [2.015, 3.69, 18.42], [2.719, 8.915, 17.475], [8.672, 3.674, 23.195], [4.862, 3.684, 21.672], [8.677, 7.178, 23.202], [7.524, 1.925, 22.772], [3.12, 0.076, 16.337], [7.919, 1.406, 18.624], [8.105, 9.368, 18.054], [2.276, 1.932, 22.774], [3.845, 7.184, 17.726], [0.98, 3.682, 23.148], [8.999, 8.925, 21.385], [1.407, 8.967, 19.105], [7.732, 4.248, 19.018], [10.116, 7.177, 21.677], [10.112, 3.677, 21.672], [1.028, 8.92, 21.194], [7.527, 5.426, 22.775], [10.461, 0.27, 19.447], [6.381, 8.905, 19.045], [3.428, 7.184, 23.204], [1.584, 1.682, 19.172], [7.533, 7.056, 19.033], [5.434, 8.561, 17.356], [5.018, 3.722, 19.554], [6.275, 8.924, 21.19], [6.235, 7.178, 23.148], [2.281, 3.151, 16.408], [2.439, 7.14, 19.359], [6.23, 3.68, 23.146], [2.276, 5.432, 22.778], [2.647, 1.65, 15.018], [1.023, 1.926, 21.19], [6.157, 2.987, 17.04], [5.53, 4.365, 15.717], [6.274, 5.427, 21.19], [9.125, 6.284, 13.882], [1.025, 5.426, 21.192], [10.26, 3.412, 19.57], [1.084, 1.202, 17.25], [3.423, 0.183, 23.196], [8.996, 1.925, 21.382], [3.631, 4.223, 15.582], [0.985, 7.177, 23.153], [0.981, 0.182, 23.147], [5.409, 0.139, 19.418], [6.228, 5.448, 19.13], [5.044, 7.222, 19.536], [10.113, 0.176, 21.672], [3.885, 7.37, 15.55], [1.276, 0.598, 13.656], [7.978, 2.156, 14.464], [9.627, 8.478, 12.549], [0.472, 0.83, 9.195], [2.079, 6.132, 17.15], [9.991, 5.539, 17.497], [3.69, 1.712, 17.624], [6.958, 0.844, 13.11], [8.222, 9.969, 12.101], [1.774, 7.509, 15.375], [4.847, 1.359, 13.536], [8.753, 2.917, 18.814], [5.724, 8.304, 15.213], [6.247, 7.512, 11.745], [1.078, 6.898, 13.484], [3.039, 7.981, 11.81], [4.968, 6.344, 11.706], [5.262, 5.671, 17.386], [5.971, 2.945, 14.416], [4.717, -0.19, 15.2]]}, "notes_on_the_results": {"known_limit": "Where our DFT code holds a lanthanide's 4f shell in the core, it uses pslibrary's PAW files with an added f projector. That projector was set by agreement with VASP, so a repeat in VASP isn't wholly independent. "}, "run_times": ["melt and quench of 2 cells with the learned potential PET-MAD, 64 runs (165 atoms): 2,125 to 6,753 s each on 4 vCPUs (AMD EPYC, Intel Xeon).", "r²SCAN relaxation in our DFT code, 128 runs (165 atoms): 125 to 867 s each on 16 vCPUs (AMD EPYC, Intel Xeon).", "HSE06 single point in our DFT code, 4 runs (165 atoms): 452 to 1,089 s each on 16 vCPUs (AMD EPYC, Intel Xeon)."]}